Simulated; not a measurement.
{"molecule": "HfCl3(OPh)", "what": "The cross section and rate for the ionisation of trichloro(phenoxo)hafnium by electrons, with its polarisability, in the gas", "formula": "C6H5Cl3HfO", "ligands": {"OPh": "phenoxo"}, "about": "Each species is calculated as one molecule in vacuum, in its lowest form found. Molecules are chosen to fill series, and some have never been made.", "series": ["The ions of MCl3(OPh), in the gas", "The ions of HfCl3X, in the gas"], "method": {"structure": "The lowest form found of the neutral, a singlet, from starts that the learned potential OrbMol-v2 proposed. It was relaxed in ωB97X-D3(BJ), in PySCF.", "cross_section": "The binary-encounter-Bethe (BEB) model of Kim and Rudd (Phys. Rev. A 50, 3954), a formula with no fitted constant, on the binding and kinetic energies of Hartree–Fock orbitals from PySCF 2.15.1. Those are in def2-TZVP. The level with the largest share (98%) of the orbital that ωB97X-D3(BJ)'s ion lacks is moved to ωB97M-V's vertical ionisation energy, as is any that lies above that, and the others keep Hartree–Fock's energies, which are often too deep. The rates depend strongly on those levels, so they're rougher than the peak. It's the total over all the ions that a collision gives, but leaves out excitation followed by autoionisation. Orbitals of like energies are listed together. Atoms beyond Ne have that basis uncontracted, and SBKJC core potentials, after Huo and Kim (Chem. Phys. Lett. 319, 576). Ionisation from those cores is left out.", "on_G₀W₀'s_levels": "The same sum, on ωB97X-D3(BJ)'s orbitals in that basis, with their binding energies from PySCF's G₀W₀ (density-fitted, by analytic continuation), and with no level moved. Each estimates a band of the photoelectron spectrum, without spin–orbit coupling, though beyond about 20 eV a real band often breaks up into satellites. Levels that DFT puts deeper than 40 eV only keep DFT's energies, and are marked so. A level's make-up is Löwdin's, in the free atoms' orbitals.", "dipole_and_polarisability": "ωB97M-V without its VV10 term, in PySCF, with all electrons in x2c-TZVPPall and diffuse functions. The polarisability is the electronic part alone, from the dipole in small static fields."}, "checks_against_measurements": ["On 1 measured peak cross section of a transition metal's compound, BEB on Hartree–Fock's levels is off by 0.30 Å² (2.0%), but that is too few to judge. BEB on G₀W₀'s levels is off by 9.7%.", "The rates, and the cross sections away from the peak, aren't checked.", "On 23 measured first photoelectron bands of transition metals' compounds (mostly closed shells), G₀W₀ is off by a mean of 0.25 eV (2.6%) and at most 0.7 eV, which passes the limit of 5% that was set beforehand. Their deeper levels aren't checked.", "On 16 measured polarisabilities (of hydrides, halides, three metallocenes and OsO4), ωB97M-V is off by a mean of 0.31 Å³ (3.6%), which passes the limit of 6% that was set beforehand, as do its trends. It had no case like this one, so this counts as unchecked."], "vertical_ionisation_energy_eV": {"ωB97M-V": 8.91, "PBE0-D3(BJ)": 8.83, "r²SCAN-D4": 8.73, "B2GP-PLYP-D3(BJ)": 8.98}, "Hartree–Fock_orbitals_[binding_eV,kinetic_eV,electrons]": [[9.1, 33.1, 2, "moved to the ionisation energy"], [9.6, 28.0, 2], [12.8, 24.1, 4], [12.8, 28.9, 2], [13.4, 22.0, 2], [13.4, 30.9, 2], [13.5, 26.0, 2], [13.7, 24.7, 2], [13.7, 30.6, 2], [14.2, 26.4, 4], [14.4, 38.5, 2], [14.8, 23.9, 2], [15.1, 48.3, 2], [16.4, 32.2, 2], [16.8, 46.4, 2], [16.9, 35.8, 2], [18.1, 41.8, 2], [18.6, 37.6, 2], [20.0, 39.9, 2], [22.7, 46.1, 2], [23.1, 39.0, 2], [27.5, 47.0, 2], [28.0, 42.3, 2], [29.4, 15.8, 6], [31.5, 41.3, 2], [37.5, 71.0, 2], [47.3, 43.1, 6], [83.8, 33.2, 2], [306.4, 435.9, 12], [560.6, 794.3, 2]], "BEB_cross_section_Å²": {"10 eV": 0.247, "12 eV": 0.918, "15 eV": 2.98, "20 eV": 8.54, "30 eV": 16.6, "50 eV": 23.5, "70 eV": 25.1, "100 eV": 24.6, "200 eV": 19.6, "500 eV": 11.6, "1000 eV": 7.01}, "its_peak": {"eV": 76, "Å²": 25.1}, "BEB_rate_coefficient_for_Maxwellian_electrons_m³_per_s": {"kT = 2 eV": {"value": 5.6e-16, "with_the_methods'_highest_and_lowest_ionisation_energies": [5.5e-16, 5.9e-16]}, "kT = 3 eV": {"value": 4.5e-15, "with_the_methods'_highest_and_lowest_ionisation_energies": [4.5e-15, 4.7e-15]}, "kT = 5 eV": {"value": 3.1e-14, "with_the_methods'_highest_and_lowest_ionisation_energies": [3e-14, 3.1e-14]}, "kT = 10 eV": {"value": 1.7e-13, "with_the_methods'_highest_and_lowest_ionisation_energies": [1.7e-13, 1.7e-13]}}, "on_G₀W₀'s_levels": {"G₀W₀_levels_[binding_eV,kinetic_eV,electrons,make-up]": [[9.0, 36.9, 2, "82% C 2p"], [9.6, 30.1, 2, "98% C 2p"], [11.7, 37.4, 2, "59% Cl 3p, 22% O 2p"], [11.9, 24.7, 4, "94% Cl 3p"], [12.3, 31.8, 2, "56% Cl 3p, 22% C 2p"], [12.5, 22.4, 2, "92% Cl 3p"], [12.6, 25.9, 4, "69% Cl 3p"], [12.7, 28.9, 2, "39% C 2p, 36% Cl 3p"], [13.1, 27.9, 4, "66% Cl 3p"], [13.2, 39.2, 2, "66% C 2p, 24% H 1s"], [13.4, 43.9, 2, "34% O 2p, 26% C 2p"], [13.8, 24.0, 2, "83% Cl 3p"], [14.7, 42.5, 2, "51% O 2p, 39% C 2p"], [14.9, 33.1, 2, "72% C 2p, 25% H 1s"], [15.4, 36.5, 2, "59% C 2p, 27% H 1s"], [16.0, 41.5, 2, "77% C 2p"], [16.8, 40.5, 2, "39% C 2p, 27% H 1s"], [18.0, 38.8, 2, "46% C 2p, 24% O 2p"], [19.9, 47.4, 2, "40% C 2p, 25% C 2s"], [20.3, 39.7, 2, "52% C 2p, 29% C 2s"], [23.5, 48.5, 2, "52% C 2s, 28% C 2p"], [24.0, 43.1, 2, "59% C 2s, 28% C 2p"], [24.7, 15.8, 6, "89% Cl 3s"], [26.6, 42.2, 2, "65% C 2s, 21% C 2p"], [31.5, 71.5, 2, "60% O 2s"], [42.8, 43.0, 6, "97% Hf 5p", "DFT's"], [75.0, 33.6, 2, "98% Hf 5s", "DFT's"], [280.4, 435.4, 12, "99% C 1s", "DFT's"], [524.3, 793.8, 2, "100% O 1s", "DFT's"]], "BEB_cross_section_Å²": {"10 eV": 0.201, "12 eV": 0.866, "15 eV": 4.17, "20 eV": 10.8, "30 eV": 20.0, "50 eV": 27.3, "70 eV": 28.8, "100 eV": 28.0, "200 eV": 22.1, "500 eV": 12.9, "1000 eV": 7.8}, "its_peak": {"eV": 72, "Å²": 28.9}, "BEB_rate_coefficient_for_Maxwellian_electrons_m³_per_s": {"kT = 2 eV": 6.7e-16, "kT = 3 eV": 5.7e-15, "kT = 5 eV": 3.8e-14, "kT = 10 eV": 2e-13}, "agreement": "Its first level, at 9.03 eV, is 1% above ωB97M-V's vertical ionisation energy. Its peak is 15% above that on Hartree–Fock's levels, and its rate at kT = 3 eV is 25% above theirs."}, "in_ωB97M-V": {"dipole_moment_D": 2.58, "mean_polarisability_Å³": 23.4}, "atoms_in_ωB97X-D3(BJ)_Å": "Hf 0.000 0.000 0.000; Cl 1.255 0.679 1.846; Cl -1.659 -1.501 0.662; Cl -0.958 1.851 -1.050; C 2.795 -2.506 -1.751; C 3.623 -3.110 -2.698; C 3.616 -2.675 -4.025; C 2.775 -1.627 -4.405; C 1.942 -1.014 -3.469; C 1.959 -1.461 -2.147; O 1.146 -0.865 -1.226; H 2.789 -2.835 -0.709; H 4.280 -3.929 -2.393; H 4.266 -3.152 -4.763; H 2.765 -1.280 -5.442; H 1.277 -0.192 -3.749", "run_times": ["ωB97X-D3(BJ) relaxations of a neutral species, with its vibrations, and its single points in four functionals and with spin–orbit coupling, and its ions at that structure, its Hartree–Fock orbitals and its dipole in small fields, in PySCF (16 atoms): 1,146 s on 16 vCPUs (Intel Xeon).", "ωB97X-D3(BJ) single points of a neutral and its cation, with the neutral's Hartree–Fock orbitals and G0W0 levels, in PySCF (16 atoms): 338 s on 16 vCPUs (Intel Xeon)."]}